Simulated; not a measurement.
{"material": "amorphous As₃₄S₃₄Se₃₂", "nominal_atomic_percent": {"As": 34.0, "S": 34.0, "Se": 32.0}, "how_its_cells_were_made": "A learned potential (a NEP) cooled 6 melts of about 100 atoms (starting temperature 1200 K) at 0.7 K/ps, under 0.3 GPa, and another, PET-MAD, annealed them. VASP, in r²SCAN+rVV10 without spin, then relaxed each glass's atoms and volume at 0 K. The melts were cooled under a load, which was chosen to bring six trial glasses near their measured densities. So fast a quench leaves more disorder than a real glass has, and the composition may really crystallise or unmix.", "cell": "Number 2 of 6. One cell's values scatter about the glass's.", "atoms_in_the_cell": {"As": 34, "S": 34, "Se": 32}, "structure": {"method": "A learned potential's quench, last relaxed in r²SCAN+rVV10 by our DFT code.", "cubic_cell_side_angstrom": 14.115, "positions_angstrom": {"As": [[1.0, 9.25, 10.42], [8.84, 2.81, 11.46], [7.61, 2.95, 8.1], [12.09, 12.82, 1.0], [10.79, 0.12, 9.6], [10.01, 5.05, 2.93], [5.41, 12.06, 8.69], [3.1, 7.85, 7.15], [2.57, 1.62, 2.53], [3.65, 6.38, 3.91], [12.94, 9.83, 6.58], [11.17, 1.88, 2.29], [4.48, 1.16, 7.22], [9.41, 10.49, 8.58], [13.88, 0.83, 4.08], [13.27, 6.31, 10.52], [6.2, 7.99, 2.59], [7.44, 7.83, 9.87], [1.27, 11.57, 1.18], [12.2, 11.77, 11.29], [11.08, 6.93, 7.95], [3.81, 6.42, 9.86], [10.76, 12.09, 5.7], [5.94, 1.93, 3.22], [1.62, 12.42, 9.13], [6.9, 12.92, 1.71], [8.39, 10.17, 12.0], [11.64, 1.25, 6.61], [4.26, 2.89, 12.06], [9.59, 8.53, 2.84], [4.77, 10.68, 0.6], [12.65, 5.14, 5.29], [13.44, 8.25, 3.65], [8.58, 1.4, 5.14]], "S": [[4.27, 8.58, 3.62], [1.25, 10.25, 8.42], [1.0, 2.46, 11.17], [9.39, 8.39, 10.92], [10.0, 3.53, 1.27], [7.03, 3.45, 10.25], [8.7, 9.81, 1.22], [1.14, 1.62, 9.33], [7.96, 5.09, 7.32], [12.48, 13.99, 11.18], [10.82, 9.83, 5.66], [12.77, 5.52, 8.44], [5.94, 0.15, 8.65], [8.59, 11.71, 10.31], [13.85, 1.7, 6.19], [5.54, 3.18, 7.25], [13.05, 4.23, 0.04], [5.73, 1.25, 12.74], [12.32, 5.32, 3.05], [7.67, 9.14, 8.02], [12.17, 3.91, 12.37], [1.85, 6.63, 8.7], [10.62, 2.86, 5.46], [2.37, 13.04, 7.12], [0.1, 13.3, 0.31], [0.67, 5.34, 13.56], [10.88, 6.51, 5.76], [8.97, 0.65, 10.83], [0.59, 2.64, 2.97], [4.25, 4.18, 13.94], [11.47, 2.1, 8.74], [6.35, 0.21, 4.57], [4.48, 8.38, 8.89], [6.43, 11.91, 13.79]], "Se": [[3.21, 7.14, 12.08], [0.52, 11.3, 11.83], [7.46, 2.38, 13.46], [12.61, 12.1, 7.32], [11.26, 5.87, 11.79], [3.65, 12.19, 10.35], [9.35, 0.5, 3.02], [7.53, 3.41, 4.33], [8.79, 12.29, 7.05], [9.33, 6.67, 1.28], [0.36, 6.82, 5.27], [7.78, 8.26, 4.39], [11.26, 0.78, 0.13], [5.62, 5.63, 2.79], [4.46, 6.12, 6.18], [11.25, 11.32, 13.4], [3.87, 2.88, 4.13], [1.58, 5.95, 1.31], [4.07, 11.68, 6.73], [5.05, 6.05, 13.08], [3.16, 12.42, 0.02], [5.37, 11.45, 2.82], [0.16, 10.33, 4.59], [0.52, 9.77, 13.73], [9.28, 5.61, 9.01], [9.07, 11.81, 2.16], [6.22, 9.3, 11.54], [1.11, 8.22, 1.95], [12.8, 8.65, 10.27], [1.91, 13.83, 3.89], [3.03, 2.61, 8.56], [2.39, 1.45, 12.58]]}}, "density": {"method": "The volume that VASP's r²SCAN+rVV10 gave after the learned potential's quench.", "known_error": "It was about 4% under the measured density in 32 chalcogenide glasses and films.", "g_per_cm3": 3.64}, "thermal_conductivity": {"method": "Calculated by the harmonic theory of Allen and Feldman, in r²SCAN+rVV10 without spin, by our plane-wave PAW DFT code. That relaxed the cell's atoms again at its volume, to 0.003 eV/Å, and found its force constants by perturbation theory, at 300 eV and Γ. They were interpolated to 4×4×4 wavevectors, with the long-ranged forces of the Born charges. A mode's diffusivity sums its couplings to the others by the heat flux, and we gave that sum's delta function a Gaussian's standard deviation of 0.49 meV, which is four spacings of the lower half of the modes. The modes have Bose–Einstein statistics, and the structure is frozen at every temperature. Anharmonicity, the long free paths of sound waves, any electrons' heat and a film's interfaces are left out.", "known_error": "It usually reads low, and it failed its check on changes. For about 35 chalcogenide glasses and films at room temperature, it gave a median of about 0.75 of the measured value, and 0.6 to 1.15 for eight in ten. Most bulk selenides read about 0.7, as did Ge₂Sb₂Te₅, the best-measured film, while one laboratory's films and two Te-rich glasses mostly read high. It followed the changes among bulk Ge–Ga–Se glasses, but among like tellurides it did worse than assuming none. Other temperatures are unchecked, and many such glasses soften or crystallise below 600 K.", "at_300_k_w_per_m_k": 0.153, "along_x_y_and_z_at_300_k_w_per_m_k": [0.172, 0.151, 0.135], "by_temperature_w_per_m_k": {"100 K": 0.136, "150 K": 0.145, "200 K": 0.149, "250 K": 0.151, "300 K": 0.153, "400 K": 0.154, "500 K": 0.155, "600 K": 0.155}}, "dielectric_response": {"method": "Perturbation theory in r²SCAN+rVV10 by our DFT code, on one shifted k-point, with the ions' part from the harmonic modes at Γ. One soft mode can dominate that part in a cell.", "known_error": "These weren't checked against measurements, and defect levels in a quenched cell's gap can inflate them. In 99 chalcogenide cells the electronic constant was a median 6% above that of a method in VASP, and the static one 9%.", "electronic_dielectric_constant": 6.83, "static_dielectric_constant": 11.7, "mean_born_charges_e": {"As": 1.9, "S": -1.16, "Se": -0.79}}, "run_times": ["r²SCAN+rVV10 relaxation, perturbation theory with a field and Allen–Feldman sums in our DFT code (100 atoms): 826 s on 16 vCPUs (AMD EPYC)."]}